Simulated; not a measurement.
{"formula": "La2NiRhO6", "space_group": "C2/m", "property": "orbital make-up of the electronic states", "method": {"name": "r²SCAN+U (U = 2.4 eV on Ni), with Löwdin's projections of the states", "program": "our DFT code", "known_error": "In our tests on eleven compounds of Cr to Ni, VASP's U, which acts on other orbitals than our DFT code's, gave the d states 1 to 9 points more of the valence edge, in one made the lowest empty state another band's, and moved the d states' centre up by up to 0.4 eV and the anion's p down by up to 0.6 in the five where those were compared, while another choice of orbitals often changes a share by 10 to 60% of itself."}, "notes": ["Our DFT code projects the states on free atoms' orbitals, made orthogonal by Löwdin's method, and our own script averages over energy, so counts and shares are approximate.", "A shell's centre is the mean energy of the middle 80% of its filled states, over all its element's atoms, and its marks are the means around their 10% and 90% points. Its count includes its share of the bonds, so a formally empty shell has one too.", "What a shell has below the lowest energy that is counted, as in the 2s bands of N, O and F, is left out, so its count can be short.", "Energies are from the Fermi level, and states are counted down to −12 eV. A shell may have gaps between its marks, so its centre is a mean and needn't be a level. Weight in a distant band can pull a mark far out, and the centre too.", "The U lowers the filled states of the shell that it acts on and raises the empty ones, so these figures depend on its size.", "Densities of states are of both spins, and are converged to about 5%, except beside narrow peaks and in dips. Those at the Fermi level are averaged over about 0.1 eV, so beside a steep edge they take in its tail.", "The rest of the states lies in shells that aren't named, such as most elements' outer s, or in no orbital, as between the atoms. Most metals' empty p shells aren't projected on, so their neighbours' counts and shares take in part of that weight.", "The d shell of La is wide enough to take in part of the neighbours' states, so its weight in the filled states and at the Fermi level can be too high.", "The f shell of La is empty in the free atom, so its count is mixed in from other states, and its weight in the filled states and at the Fermi level depends much on the projection.", "The remaining notes are on the crystal's structure and ground state.", "r²SCAN+U can choose the wrong magnetic order, or give one to a crystal that really has none."], "caution": "The crystal's structure or ground state is in some doubt; see the notes after the results.", "structure": {"cell": {"a": 9.726, "b": 5.464, "c": 5.611, "beta": 124.9}, "sites": [["La", "4i", 0.2508, 0, 0.7438], ["Ni", "2a", 0, 0, 0], ["Rh", "2d", 0, 0.5, 0.5], ["O", "4i", 0.2513, 0, 0.1628], ["O", "8j", 0.0512, 0.2509, 0.307]], "relaxed_in": "r²SCAN+U (U = 2.4 eV on Ni)", "starting_structure": "a calculated one from the Open Quantum Materials Database"}, "values": {"filled_shells": {"La 5d": {"electrons_per_atom": 1.1, "centre_eV": -3.68, "lower_mark_eV": -5.8, "upper_mark_eV": -1.3}, "La 4f": {"electrons_per_atom": 0.2, "centre_eV": -2.73, "lower_mark_eV": -5.0, "upper_mark_eV": -0.9}, "Ni 3d": {"electrons_per_atom": 8.2, "centre_eV": -3.43, "lower_mark_eV": -5.9, "upper_mark_eV": -1.4}, "Rh 4d": {"electrons_per_atom": 6.9, "centre_eV": -3.43, "lower_mark_eV": -6.2, "upper_mark_eV": -0.3}, "O 2p": {"electrons_per_atom": 4.9, "centre_eV": -3.3, "lower_mark_eV": -5.8, "upper_mark_eV": -1.2}}, "states_at_the_fermi_level_per_eV_per_atom": 0.079, "mean_states_per_eV_per_atom_in_ranges_from_the_fermi_level": {"−1.5 to 0 eV": 0.52, "−0.3 to 0 eV": 0.4, "0 to 0.3 eV": 0.16, "0 to 1.5 eV": 0.067}, "shares_at_the_fermi_level_percent": {"Rh 4d": 55, "O 2p": 35, "La 5d": 4, "Ni 3d": 3, "La 4f": 1, "the rest": 2}, "states_at_the_fermi_level_per_eV_per_atom_of_its_element": {"La 5d": 0.017, "La 4f": 0.004, "Ni 3d": 0.027, "Rh 4d": 0.43, "O 2p": 0.045}}, "ground_state": {"method": "r²SCAN+U", "program": "our DFT code", "energy_above_hull_meV_per_atom": 10, "magnetic_order": "ferromagnetic", "kind_of_order_is_decided_in_this_method": false}, "notes_on_the_results": {"notes": ["Within 1.5 eV of the Fermi level the density of states, per eV and atom and averaged over about 0.1 eV, is highest (1.01) at −1.45 eV. Within 1.5 eV of the Fermi level it is lowest (0.000) at +1.25 eV.", "The remaining notes are on the crystal's structure and ground state.", "The crystal's relaxation began in space group R-3 with 10 atoms in the primitive cell, and didn't keep that symmetry.", "The crystal lies 10 meV per atom above another structure of this formula, one from the Materials Project in space group P2_1/c.", "The magnetic order is undecided, since the lowest states are too close to rank with confidence.", "The electrons with a U may settle in several states, and this is the lowest that a search found in this cell.", "The crystal comes out as a metal with its U, which suits insulators: a U favours moments, and an order of charges or orbitals that would open a gap can be missed.", "The ground state leaves out spin–orbit coupling, which is strong on Rh, and can change or remove the moments, and with them the order and any gap."]}, "run_times": {"this_property": ["Our DFT code, r²SCAN+U single point with density of states (40 atoms, 140 k-points, 648-point k-mesh for the density of states, spin-polarised): 19 min on 16 vCPUs (AMD EPYC)."]}}